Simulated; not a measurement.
{"formula": "KPdPS4", "space_group": "P4_2/mnm", "property": "band gap under pressure", "method": {"name": "r²SCAN+rVV10, from cells of slightly less and more volume with the shape and atoms relaxed, at 0 K", "program": "dft", "known_error": "In our tests of r²SCAN on nine mostly stiff crystals without moments, the gap's dE/d ln V was on average 1.0 eV from the measured one and its dE/dP 7 meV per GPa, though a soft crystal's error per GPa can be many times that."}, "notes": ["The remaining notes are on the crystal's structure and ground state.", "A real form can lie above another if it is made at high pressure or temperature. DFT can also misrank two forms, as r²SCAN puts rutile above anatase, and hcp Co above bcc.", "The gap in r²SCAN+rVV10 is typically 20 to 30% too narrow, by our tests."], "caution": "Some of these results are doubtful; see the notes after them.", "structure": {"cell": {"a": 8.573, "c": 10.378}, "sites": [["K", "4d", 0, 0.5, 0.25], ["Pd", "2a", 0, 0, 0], ["Pd", "2b", 0, 0, 0.5], ["P", "4f", 0.2492, 0.2492, 0], ["S", "8i", 0.2288, 0.4873, 0], ["S", "8j", 0.1426, 0.1426, 0.1524]], "relaxed_in": "r²SCAN+rVV10", "starting_structure": "a calculated one from the Materials Project"}, "values": {"gap_slope_with_pressure_meV_per_GPa": -40.7, "gap_slope_with_log_volume_eV": 0.74, "least_direct_gap_slope_with_log_volume_eV": 1.03, "hydrostatic_bulk_modulus_GPa": 18.1}, "ground_state": {"method": "r²SCAN+rVV10", "program": "dft", "energy_above_hull_meV_per_atom": 8, "band_gap_eV": 1.65, "magnetic_order": "none"}, "notes_on_the_results": {"notes": ["With 2% less and more volume (steps of 0.02 in ln V), and the shape and atoms relaxed, the pressure changes by +0.39 and −0.34 GPa, which is a bulk modulus of 18.1 GPa. Each 1% of volume changes a by 0.18% and c by 0.65%.", "The r²SCAN+rVV10 gap changes by −15 meV when squeezed and by +14 meV when stretched, so dE/d ln V is 0.74 eV and dE/dP is −40.7 meV per GPa.", "The least direct gap changes by −22 meV when squeezed and by +20 meV when stretched, so its dE/d ln V is 1.03 eV and its dE/dP is −57.0 meV per GPa.", "A slope of under 1 eV in the volume is within the method's error, so even its sign is unsure.", "The remaining notes are on the crystal's structure and ground state.", "The crystal lies 8 meV per atom above another structure of this formula, one from OQMD in space group I4/mcm."]}, "run_times": {"this_property": ["r²SCAN+rVV10 relaxation in a fixed cell, 5 runs (28 atoms, 54 k-points): from 17 s (1 step) to 35 s (4 steps) on 16 vCPUs (AMD EPYC), summing to 2.1 min.", "r²SCAN+rVV10 single point with band energies, 3 runs (28 atoms, 3×3×3 k-mesh): from 9 s (bands at 21 k-points) to 16 s (bands at 22 k-points) on 16 vCPUs (AMD EPYC), summing to 38 s.", "Together these used 44 vCPU-minutes."]}}